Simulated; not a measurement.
{"formula": "Pd12CuAl3", "space_group": "P4/mmm", "property": "optical response and colour of a metal", "method": {"name": "r²SCAN", "program": "dft", "known_error": "In our tests on 21 metals, its reflectance near 633 nm missed the measured one by 4 percentage points in the median, but by 19 to 28 in copper, TiN and AuAl₂, and in an earlier test by 38 in VN."}, "notes": ["The spectrum is that of independent particles, without local fields or spin–orbit coupling. The free electrons' damping isn't calculated, but taken as 0.1 eV. The transitions between bands are smeared by 0.1 eV, and their lifetimes, which would smooth peaks and dips, are left out.", "A reflectance is a flat surface's at normal incidence, and the colour is that of its mirror reflection in daylight. They and ε are means over polarisations. The film is free-standing and has that mean ε, and the sunlight is AM1.5G. The sphere is far smaller than the wavelength, and a value for a range is a mean over photon energy.", "The lowest plasmon is taken as the first energy at which ε₁ rises through zero with an ε₂ under 2, or under 5 if that zero is sharp."], "values": {"unscreened_plasma_energy_of_free_electrons_eV": 4.22, "least_unscreened_plasma_energy_over_polarisations_eV": 3.94, "polarisation_of_plasmon_and_onset": "none, as they are those of the mean ε", "lowest_plasmon_eV": null, "interband_onset_eV": null, "reflectance_percent": {"450 nm": 58, "550 nm": 63, "633 nm": 64, "650 nm": 63}, "permittivity_at_633_nm": {"ε1": -8.6, "ε2": 23}, "interband_ε2": {"0.5 eV": 126, "0.75 eV": 69, "1 eV": 38, "1.25 eV": 29, "1.5 eV": 23, "2 eV": 22, "3 eV": 12, "5 eV": 6.0}, "plasmonic_quality_−ε1/ε2_at_633_nm": 0.37, "colour_CIELAB": {"L*": 83, "a*": 0, "b*": 3, "C*": 3}, "sunlight_absorbed_by_an_opaque_piece_percent": 33, "daylight_through_a_10_nm_film_percent": 22, "width_of_hyperbolic_range_eV": 0.0, "absorption_of_a_small_sphere_in_water_um2_per_um3": {"400 to 700 nm": 16, "700 to 1350 nm": 4.7}, "mean_interband_ε2_from_800_to_2500_nm": 50}, "structure": {"cell": {"a": 3.882, "c": 15.315}, "sites": [["Pd", "1a", 0, 0, 0], ["Pd", "1b", 0, 0, 0.5], ["Pd", "2g", 0, 0, 0.2488], ["Pd", "4i", 0, 0.5, 0.1246], ["Pd", "4i", 0, 0.5, 0.3741], ["Cu", "1c", 0.5, 0.5, 0], ["Al", "1d", 0.5, 0.5, 0.5], ["Al", "2h", 0.5, 0.5, 0.249]], "relaxed_in": "r²SCAN", "starting_structure": "a calculated one from the Alexandria database"}, "ground_state": {"method": "r²SCAN", "program": "dft", "energy_above_hull_meV_per_atom": 60, "magnetic_order": "none"}, "notes_on_the_results": {"notes": ["The free electrons' plasma energy is 4.22 eV (4.4 across c and 3.9 along c). The mean ε₁ first rises through zero at 6.58 eV, but with an ε₂ of 3.4 that is too damped to count as a plasmon. With such a loss a zero counts only if its width is under a fifth of its energy, and this one's width is 5.25 eV. The mean ε has no plasmon up to 24 eV.", "The mean ε₂ of the transitions between bands is already over 1 at 0.3 eV, the lowest energy that is looked at, so no onset is given.", "At 633 nm, depending on the polarisation, it reflects 63% across c and 66% along c, a contrast of 3 points.", "The absorption of a small sphere of it in water has no strong, clear peak between 0.5 and 5 eV, but rises to 79 μm² per μm³ by 5 eV. The sphere's plasmon needs ε₁ near −3.5 and a small ε₂."]}, "run_times": {"this_property": ["r²SCAN single point with independent-particle optics (16 atoms, 256 k-points, 128-point k-mesh for the optics, 256 bands, k·p interpolation between the k-points): 7.7 min on 4 vCPUs (Intel Xeon)."]}}